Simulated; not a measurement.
{"formula": "PaOTe", "space_group": "P4/nmm", "property": "optical response and colour of a metal", "method": {"name": "r²SCAN+rVV10", "program": "dft", "known_error": "In our tests on 21 metals, its reflectance near 633 nm missed the measured one by 4 percentage points in the median, but by 19 to 28 in copper, TiN and AuAl₂, and in an earlier test by 38 in VN."}, "notes": ["The spectrum is that of independent particles, without local fields or spin–orbit coupling. The free electrons' damping isn't calculated, but taken as 0.1 eV. The transitions between bands are smeared by 0.1 eV, and their lifetimes, which would smooth peaks and dips, are left out.", "A reflectance is a flat surface's at normal incidence, and the colour is that of its mirror reflection in daylight. They and ε are means over polarisations. The film is free-standing and has that mean ε, and the sunlight is AM1.5G. The sphere is far smaller than the wavelength, and a value for a range is a mean over photon energy.", "These are the figures of the magnetic order that is given, and can change much with that order. The plasma energy and colour can be far off if the moments are false. Correlation, which makes the electrons of a narrow f band heavier, is left out, so the real plasma energies are probably lower. Local fields would change ε most for light polarised perpendicular to its layers. r²SCAN+rVV10 misplaces the f levels of Pa, so the transitions from or to them are unreliable.", "The lowest plasmon is taken as the first energy at which ε₁ rises through zero with an ε₂ under 2, or under 5 if that zero is sharp. The strongest peak of energy loss can lie far higher. Over 8 eV ε₁ often grazes zero, so the plasmon can be many eV wide, and another zero could have counted. Its energy hasn't been tested against measurement.", "The remaining notes are on the crystal's structure and ground state.", "Few compounds of Pa have been made, so a missing competing phase is likelier than usual.", "A partly filled 5f shell has several states in r²SCAN, and a calculation can end in one that is up to 0.1 eV per atom above the lowest, with another gap and another ranking of the magnetic orders. In our tests, r²SCAN's volumes for metals with moments on uranium, plutonium or americium ran from 6% too small to 15% too large.", "The ground state's moments on protactinium are the spins alone, without the orbital moments that spin–orbit coupling brings. The real moments on protactinium, and their order, may be quite different, and in many such metals they vanish.", "DFT can miss strong correlation in the 5f bands of protactinium, so the real states at the Fermi level may be quite different.", "Without a U, r²SCAN+rVV10 can turn an insulating oxide or halide with moments into a metal.", "r²SCAN+rVV10 can give a metal moments that are too large, or that the real one lacks, and can choose the wrong order."], "caution": "The crystal's structure or ground state is in some doubt; see the notes after the results.", "structure": {"origin_choice": 2, "cell": {"a": 3.928, "c": 8.478}, "sites": [["Pa", "2c", 0.25, 0.25, 0.1537], ["O", "2a", 0.75, 0.25, 0], ["Te", "2c", 0.25, 0.25, 0.6567]], "relaxed_in": "r²SCAN+rVV10", "starting_structure": "a calculated one from the Alexandria database"}, "values": {"unscreened_plasma_energy_of_free_electrons_eV": 1.01, "least_unscreened_plasma_energy_over_polarisations_eV": 0.8, "polarisation_of_plasmon_and_onset": "across c", "lowest_plasmon_eV": 16.27, "interband_onset_eV": null, "reflectance_percent": {"450 nm": 37, "550 nm": 35, "633 nm": 32, "650 nm": 31}, "permittivity_at_633_nm": {"ε1": 11, "ε2": 6.0}, "interband_ε2": {"0.5 eV": 26, "0.75 eV": 11, "1 eV": 5.2, "1.25 eV": 4.6, "1.5 eV": 5.7, "2 eV": 6.4, "3 eV": 10, "5 eV": 4.2}, "colour_CIELAB": {"L*": 66, "a*": -3, "b*": -3, "C*": 4}, "sunlight_absorbed_by_an_opaque_piece_percent": 67, "daylight_through_a_10_nm_film_percent": 42, "width_of_hyperbolic_range_eV": 0.0, "absorption_of_a_small_sphere_in_water_um2_per_um3": {"400 to 700 nm": 11, "700 to 1350 nm": 5.8}, "mean_interband_ε2_from_800_to_2500_nm": 8.6}, "ground_state": {"method": "r²SCAN+rVV10", "program": "dft", "energy_above_hull_meV_per_atom": 0, "magnetic_order": "ferromagnetic"}, "notes_on_the_results": {"notes": ["The free electrons' plasma energy is 1.01 eV (1.1 across c and 0.8 along c). The plasmon is given for light polarised across c, where the crystal conducts best. That polarisation's ε₁ first rises through zero at 0.75 eV, but with an ε₂ of 9.3 that is too damped to count as a plasmon. The lowest zero that is sharp, or has little loss, is the plasmon at 16.27 eV.", "Up to 8 eV, the mean ε₂ of the transitions between bands has local peaks of 11 at 2.7 eV and 8.5 at 6.0 eV. For light polarised across c, the ε₂ of the transitions between bands is already over 1 at 0.3 eV, the lowest energy that is looked at, so no onset is given. A clear window, in which it stays under 1 just above the plasmon, is looked for only where the plasmon lies under 5 eV.", "At 633 nm, depending on the polarisation, it reflects 33% across c and 31% along c, a contrast of 2 points.", "Between 0.5 and 5 eV, a small sphere of it in water absorbs with its most prominent peak at 4.52 eV, where its cross-section for each volume is 38 μm² per μm³ and ε is 2.5 + 5.1i for the polarisation that absorbs most. The sphere's plasmon needs ε₁ near −3.5 and a small ε₂.", "From 7.14 eV to 7.65 eV, ε₁ is negative for one polarisation and positive for another, and that is the widest of several such stretches. But to count as hyperbolic it has to be larger in size than ε₂ in both, and no such range is 0.05 eV wide. Within that stretch it comes nearest at 7.61 eV, where ε is −0.55 + 6.8i across c and 0.95 + 11i along c.", "The remaining notes are on the crystal's structure and ground state.", "Spin–orbit coupling takes the ground state's density of states at the Fermi level from 0.47 to 0.93 per eV per atom. So large a change may come from a sharp peak, and is then unreliable."]}, "run_times": {"this_property": ["r²SCAN+rVV10 single point with independent-particle optics (6 atoms, 768 k-points, 62 empty bands, k·p interpolation between the k-points, spin-polarised): 80 min on 4 vCPUs (Intel Xeon)."]}}